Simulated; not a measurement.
{"formula": "FeAlF6", "space_group": "R-3", "property": "quasiparticle band gap", "method": {"name": "G₀W₀ from r²SCAN, without phonons or spin–orbit coupling, but for the values that name the coupling", "program": "VASP 6.6.1", "known_error": "In our tests on 16 magnetic insulators of 3d metals, G₀W₀ from r²SCAN missed the measured gap, mostly an optical one, by 0.35 eV on average and by 1.1 at worst, and was usually too narrow."}, "notes": ["The d orbitals of Fe are filled as in the ground state, but neither r²SCAN nor G₀W₀ has a U.", "Whether the gap is direct is judged in the zone of the magnetic cell, which is twice as large as the crystal's primitive cell and folds its bands.", "Excitations within a partly filled d shell can absorb light far below this gap.", "VASP gives the quasiparticle levels, in the ground state's magnetic order, and our own scripts extrapolate them in k-points and basis and interpolate them between k-points.", "The remaining notes are on the crystal's structure and ground state.", "r²SCAN+U can choose the wrong magnetic order, or give one to a crystal that really has none."], "caution": "Some of these results are doubtful; see the notes after them.", "structure": {"cell": {"a": 4.987, "c": 12.973}, "sites": [["Fe", "3a", 0, 0, 0], ["Al", "3b", 0, 0, 0.5], ["F", "18f", 0.013, 0.4046, 0.247]], "relaxed_in": "r²SCAN+U (U = 2.5 eV on Fe)", "starting_structure": "a calculated one from the Alexandria database"}, "values": {"band_gap_eV": 6.95, "gap_type": "direct, or nearly so", "least_direct_gap_eV": 6.95, "numerical_error_eV": 0.13, "band_gap_with_spin_orbit_eV": 6.95, "band_gap_in_r²SCAN_eV": 3.16, "quasiparticle_weight_at_valence_top": 0.77, "quasiparticle_weight_at_conduction_bottom": 0.7}, "ground_state": {"method": "r²SCAN+U", "program": "our DFT code", "energy_above_hull_meV_per_atom": 13, "band_gap_eV": 4.22, "magnetic_order": "antiferromagnetic"}, "notes_on_the_results": {"notes": ["Other k-points, in another valley or along a flat band, lie so near an edge in energy that whether the gap is direct is too close to tell.", "By their charge within the atoms' spheres, the states at the top are 50% F p and 42% Fe d, and those at the bottom 86% Fe d. In these runs r²SCAN's own gap is 3.16 eV, and these two states lie 3.20 eV apart in it. The electrons' permittivity ε∞, in the RPA on r²SCAN's orbitals, is 2.3 on the finest mesh. The quasiparticles' weights Z are 0.77 at the top and 0.70 at the bottom.", "Convergence: meshes of 8 and 16 k-points, with the screening and the empty bands cut off at 100 eV, put the two edge states 7.65 eV apart. Extrapolating the mesh changes that by 0.00 eV, and extrapolating the basis by −0.70 eV. These steps are numerical, and only their sum is G₀W₀'s gap. The basis's effect was found on a coarse mesh, with cutoffs of up to 320 eV, and carried to these states by a fit on their orbitals. The gap's numerical error is about ±0.13 eV, mostly from the basis.", "With spin–orbit coupling and the spins along c, the gap is 6.95 eV. The shifts are those of like states in PBEsol+U, at the edges' k-points and others near them in energy. They are found in a fixed potential, so any reordering of the d orbitals is left out. Self-consistent r²SCAN+U was tried first, but didn't finish, or didn't reach this state or find its like levels."]}, "run_times": {"this_property": ["Our DFT code, r²SCAN+U single point with band energies (16 atoms, 256 k-points, bands at 2 k-points, spin-polarised): 5 s on 16 vCPUs (AMD EPYC)."]}}